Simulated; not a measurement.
{"fragment": "cyclo[C(CHCH2)CCCHCH]", "formula": "C7H5", "face": "NiAl(100)", "about": "Part of a network of reactions for the thermal atomic layer deposition of NiAl on itself. The slab was cut from the crystal at rev-vdW-DF2's lattice (a = 2.881 Å), and is 8.6 Å thick, with its lowest 57% of atoms held and Al outermost. In rev-vdW-DF2 its surface energy is 26% above that of the lowest face that was tried, (110), at chemical potentials midway between those of the film's equilibria with its two neighbouring solids. In rev-vdW-DF2's tests of this slab with Cl, CO and an adatom, a finer k-mesh than the energies' moved an energy of adsorption by up to 0.02 eV (1.4%), a wider cell (where the site was the same) by 0.007 eV (0.4%), and more held layers by 0.03 eV (1.9%), where the percentages are of those energies' mean size.", "method": "Plane-wave PAW DFT. rev-vdW-DF2 made the structures and vibrations, from starts that learned potentials proposed, and r²SCAN+rVV10, optB88-vdW and RPBE are single points on those structures. optB88-vdW is close kin to rev-vdW-DF2, so their agreement shows little, and RPBE has no dispersion, so it binds large fragments too weakly. A star marks what is adsorbed. Each fragment is alone in its cell on a clean face, where a film that grows is crowded and rough. Energies are electronic, with no zero-point energy unless they say so. The slab is Al48Ni36, with its lowest 48 atoms held, in a cell of 1.00 nm² by 25 Å, with a dipole correction. Its k-mesh is 2×2 shifted for structures and 3×3 shifted for energies, which are extrapolated from a Gaussian smearing of 0.2 eV. Each energy had a search for lower electronic states. rev-vdW-DF2's also tested for a magnet, and the other methods have spin only where it found one. Free molecules and solids were relaxed in rev-vdW-DF2 too, in cells and meshes of their own, and each method has one cutoff for them and the slab. Atoms count as bonded within 1.22 times the sum of their covalent radii plus 0.1 Å, and hollows of different stacking aren't told apart. Wavenumbers are with the slab held still, so by the reduced mass the stretch of a bond to one of its atoms is too low, by up to about half where that atom is much the lighter.", "search": "The learned potential PET-MAD relaxed 112 starts, which were made by docking it at random sites. It then tried 96 changes to the lowest. Another learned potential relaxed 144 more starts. DFT relaxed 4 of the proposed structures.", "known_errors": ["Against 9 binding energies of H, O and small molecules on Ru, Rh and Ir, derived from measurements, the mean absolute error was 0.33 eV (29% of the mean size) in rev-vdW-DF2, 0.49 (43%) in r²SCAN+rVV10, 0.33 (29%) in optB88-vdW and 0.29 (25%) in RPBE. In rev-vdW-DF2, all of them were too strong. RPBE's error is mostly that of NH₃ and two alkanes, which it binds too weakly or not at all. In rev-vdW-DF2, 7 differences between them of over 0.2 eV (0.61 on average) were 25% off, and 100% had the right sign. So rev-vdW-DF2 missed our pass mark (0.2 eV and 25%, with differences under 50% off and 85% right in sign). Trends between faces are barely tested. No measured case had a halogen, a precursor or a large ligand, or was on Mo or a compound.", "A random 75 early fragments were searched again, about three times as hard and from another seed. In rev-vdW-DF2 that found a state over 0.1 eV lower (3% of a mean formation energy) in 6 of them, by at most 0.8 eV. The larger ones among them had had about 50 to 65 starts on PET-MAD, where later ones have 112."], "first_starts_that_became_something_else_on_PET-MAD": {"[CH2][CH][C]12[C][C]1[CH][CH]2*": 2, "cyclo[C(CHCH2)CCCCH]* + H*": 2, "[C]1[C][C]2[CH][CH2][CH]2[CH]1*": 1, "CH2CHCCCCHCH*": 1, "others": 2}, "formation_energy_eV": {"reaction": "7 CH4(g) → cyclo[C(CHCH2)CCCHCH]* + 11.5 H2(g)", "rev-vdW-DF2": 6.37, "r²SCAN+rVV10": 7.32, "optB88-vdW": 6.24, "RPBE": 8.47, "range": "2.23 eV, 31% of their mean size (1.08 eV without RPBE)", "signs": "agree"}, "in_rev-vdW-DF2": {"bonded": "C to 1 Al (×4); C to 2 Al (×2)", "bonds_to_the_slab_Å": {"C1–Al(s)": [2.06], "C4–Al(s)": [2.15], "C6–Al(s)": [2.16], "C7–Al(s)": [1.93, 2.37], "C8–Al(s)": [2.04, 2.4], "C9–Al(s)": [2.26]}, "own_bonds_Å": {"C1–C4": 1.55, "C4–C6": 1.52, "C6–C7": 1.46, "C7–C8": 1.44, "C8–C9": 1.45, "C6–C11": 1.43, "C9–C11": 1.44}, "bader_charge_e": -3.54, "bader_charges_e": {"C1": -0.63, "C4": -0.54, "C6": -0.34, "C7": -0.83, "C8": -0.8, "C9": -0.38, "C11": -0.11}, "work_function_eV": {"clean": 4.22, "with_it": 4.15}, "largest_move_of_a_slab_atom_Å": 0.2, "poses_and_their_eV_above_it_on_the_structures_mesh": [["C to 1 Al (×4); C to 2 Al (×2)", 0.0], ["C to 1 Al (×3); C to 2 Al (×2)", 0.28], ["C to 1 Al (×3); C to 2 Al (×2)", 0.29]], "structure_Å": "C1 0.00 0.00 1.99; H2 0.87 -0.46 2.50; H3 -0.90 -0.25 2.59; C4 0.22 1.53 1.92; H5 0.87 1.91 2.73; C6 -1.08 2.31 1.92; C7 -2.31 1.79 1.34; C8 -3.39 2.74 1.51; C9 -2.80 3.90 2.15; H10 -3.35 4.69 2.67; C11 -1.40 3.62 2.40; H12 -0.72 4.29 2.92; Al(s) -0.07 -0.88 0.14; Al(s) 1.41 1.55 0.13; Al(s) -0.87 2.99 -0.12; Al(s) -2.46 0.55 -0.13; Al(s) -3.24 4.66 0.07; Al(s) -4.86 2.33 0.16"}, "run_times": ["a search for a fragment's poses with the learned potential PET-MAD (96 atoms): 529 s on 16 vCPUs (AMD EPYC).", "relaxations with a learned potential, and not DFT (96 atoms): 28 s on one shared H100.", "rev-vdW-DF2 relaxation of a slab, 5 runs (84 to 96 atoms): 53 to 160 s each on 16 vCPUs (AMD EPYC, Intel Xeon).", "rev-vdW-DF2 single point on a slab, with a search for lower electronic states, 3 runs (84 to 96 atoms): 25 to 516 s each on 16 vCPUs (AMD EPYC, Intel Xeon).", "r²SCAN+rVV10 single point on a slab, with a search for lower electronic states, 2 runs (84 to 96 atoms): 137 to 214 s each on 16 vCPUs (AMD EPYC, Intel Xeon).", "optB88-vdW single point on a slab, with a search for lower electronic states, 2 runs (84 to 96 atoms): 37 to 126 s each on 16 vCPUs (AMD EPYC, Intel Xeon).", "RPBE single point on a slab, with a search for lower electronic states, 2 runs (84 to 96 atoms): 58 to 70 s each on 16 vCPUs (Intel Xeon).", "rev-vdW-DF2 force constants of an adsorbate by finite differences in the DFT code, 2 runs (96 atoms): 556 to 576 s each on 16 vCPUs (Intel Xeon)."]}